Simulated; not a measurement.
{"formula": "Mg2Zn4Ga5", "space_group": "Immm", "property": "relaxed structure and formation energy", "method": {"name": "r²SCAN", "program": "dft", "known_error": "On alloys and other crystals with few anions or none in our tests, it missed measured formation enthalpies by 0.05 eV per atom and volumes by 1.5% on average. Its competing phases and elements may have used any of our builds. Put on one zero, their energies agreed within 0.13 meV per atom in nine of ten, but about one magnetic run in fifty ended in another state."}, "notes": ["A learned potential took the relaxation's first steps, and DFT finished it. No distortion of lower symmetry was looked for, except any that an order of spins or orbitals brings, so the crystal may be unstable against one.", "The hull is built from a list of measured and predicted phases of these elements, in the same method. Most of those were relaxed by a learned potential and then loosely by DFT, which in a few left the potential's cell as it was.", "The states at the Fermi level are averaged over about 0.1 eV.", "A label such as Ga1 counts that element's sites, in the structure's order.", "The formation energy is relative to hcp Mg, hcp Zn and α-Ga.", "Our list of phases has no other structure of this formula, so none was compared."], "structure": {"cell": {"a": 5.067, "b": 7.812, "c": 9.568}, "sites": [["Mg", "4i", 0, 0, 0.1634], ["Zn", "8l", 0, 0.3315, 0.2573], ["Ga", "2b", 0, 0.5, 0.5], ["Ga", "8n", 0.2506, 0.3265, 0]], "relaxed_in": "r²SCAN", "before_relaxation": {"source": "a calculated one from the Alexandria database", "space_group": "Immm", "cell": {"a": 5.369, "b": 7.859, "c": 9.455}, "sites": [["Mg", "4i", 0, 0, 0.1684], ["Zn", "8l", 0, 0.332, 0.2561], ["Ga", "2b", 0, 0.5, 0.5], ["Ga", "8n", 0.2522, 0.3256, 0]]}}, "values": {"formation_energy_eV_per_atom": 0.029, "energy_above_hull_meV_per_atom": 121, "cohesive_energy_eV_per_atom": 2.11, "band_gap_eV": 0.0, "states_at_fermi_level_per_eV_per_atom": 0.33, "unenhanced_sommerfeld_coefficient_mJ_per_K2_per_mol_of_atoms": 0.78, "density_g_per_cm3": 5.78, "volume_Å3_per_atom": 17.21, "magnetic_order": "none", "dimensions_of_bonding": 3, "is_polar": false, "nearest_neighbours_Å": {"Ga–Ga": 2.53, "Zn–Zn": 2.63, "Zn–Ga": 2.67, "Mg–Zn": 2.74}, "neighbours": {"Mg": "6 Zn (2 at 2.74 and 4 at 2.95 Å), 6 Ga (2 at 2.98 and 4 at 3.25 Å) and 1 Mg at 3.13 Å", "Zn": "3 Zn (1 at 2.63 and 2 at 2.84 Å), 5 Ga (1 at 2.67, 2 at 2.77 and 2 at 2.92 Å) and 3 Mg (1 at 2.74 and 2 at 2.95 Å)", "Ga1": "4 Zn at 2.67 Å, 4 Ga at 2.85 Å and 4 Mg at 2.98 Å [icosahedron]", "Ga2": "4 Ga at 2.53 to 2.85 Å, 4 Zn (2 at 2.77 and 2 at 2.92 Å) and 2 Mg at 3.25 Å"}, "lowest_mixture_of_other_formulas": [{"formula": "Mg2Zn11", "space_group": "Pm-3", "share_of_atoms": 0.43, "formation_energy_eV_per_atom": -0.084, "structure_is_from": "the Materials Project"}, {"formula": "Mg2Ga5", "space_group": "I4/mmm", "share_of_atoms": 0.405, "formation_energy_eV_per_atom": -0.137, "structure_is_from": "the Materials Project"}, {"formula": "Ga", "share_of_atoms": 0.165}], "energy_above_that_mixture_meV_per_atom": 121}, "notes_on_the_results": {"notes": ["No lower state came from starting with parallel spins."]}, "run_times": {"relaxation_and_ground_state": ["The learned potential PET-MAD, first guess at the structure, which DFT may not use (11 atoms): 10 s on 4 vCPUs (AMD EPYC).", "r²SCAN single point, 4 runs (11 atoms): from 10 s (45 k-points, spin-polarised) to 18 s (192 k-points, spin-polarised, light settings) on 4 vCPUs (AMD EPYC), summing to 54 s.", "r²SCAN single point (11 atoms, 540 k-points): 8 s on 16 vCPUs (AMD EPYC).", "r²SCAN relaxation, 2 runs (11 atoms): 16 s (540 k-points, 7 steps) and 17 s (256 k-points, 11 steps) on 16 vCPUs (AMD EPYC).", "r²SCAN single point with band energies (11 atoms, 256 k-points, bands at 228 k-points): 20 s on 16 vCPUs (AMD EPYC).", "Together these used 21 vCPU-minutes."]}}